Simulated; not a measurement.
{"step": "Rh(EtCp)(chd)* + O* → Rh(chd)* + cyclo[C(CH2CH3)(O)CHCHCHCH]*", "covered_by": "O*, 14 in the cell, or 7.9 a nm²", "abbreviations": {"EtCp": "ethylcyclopentadienyl, C7H9", "chd": "1,3-cyclohexadiene, C6H8"}, "face": "Rh(211)", "about": "Part of a network of reactions for the thermal atomic layer deposition of Rh on itself. The slab was cut from the crystal at rev-vdW-DF2's lattice (a = 3.811 Å), and is 8.4 Å thick, with its lowest 50% of atoms held. It has (111) terraces three atoms wide, between (100) steps. In rev-vdW-DF2's tests of this slab with Cl, CO and an adatom, a finer k-mesh than the energies' moved an energy of adsorption by up to 0.02 eV (1.3%), a wider cell (where the site was the same) by 0.006 eV (0.4%), and more held layers by 0.03 eV (1.7%), where the percentages are of those energies' mean size. The clean slab has no moment in rev-vdW-DF2, but r²SCAN+rVV10 has a magnetic state that is 2 meV an atom lower, which isn't used.", "method": "Plane-wave PAW DFT in our DFT code. rev-vdW-DF2 made the structures and vibrations, from starts that learned potentials proposed, and r²SCAN+rVV10, optB88-vdW and RPBE are single points on those structures. optB88-vdW is close kin to rev-vdW-DF2, so their agreement shows little. RPBE has no dispersion, so it binds large fragments too weakly, to the slab and to each other. A star marks what is adsorbed. Energies are electronic, with no zero-point energy unless they say so. PET-MAD ran with D3 dispersion. The slab is Rh120, with its lowest 60 atoms held, in a cell of 1.78 nm² by 27.5 Å, with a dipole correction. Its k-mesh is 2×2 shifted for structures and 2×2 shifted for energies, which are extrapolated from a Gaussian smearing of 0.2 eV. Each energy had a search for lower electronic states. rev-vdW-DF2's also tested for a magnet, and the other methods have spin only where it found one. In a bond or a structure the slab's atoms are marked (s) and the layer's (l), and z is from the slab's highest atom under the layer alone. Atoms count as bonded within 1.22 times the sum of their covalent radii plus 0.1 Å, and hollows of different stacking aren't told apart. Wavenumbers are with the slab held still, so by the reduced mass the stretch of a bond to one of its atoms is too low, by up to about half where that atom is much the lighter. The layer is held still too, so the stretch of a heavy atom's bond to one of its light atoms can be several times too low. The layer's copies are spectators, and whatever the equation names is added to them. Every structure has that same count, which stay whole on the slab but are arranged anew, and its energy is taken against the layer alone, as its own search arranged it, which needn't be the lowest way. What is added can squeeze the spectators into the rest of a small cell, which can cost more than on a wide face at this coverage. Only a metal atom that is added, bare or in a complex, may bond to spectators, and not if one of its ligands is their like. Any other bond to one counts as another species, and so as another step. Whether such a layer would form, or last at a process's temperature, isn't tested here. Each reactant and product is at its lowest found, in a cell of its own with the whole layer. But Rh(EtCp)(chd)* was sought by landing the free molecule, so a lower form may lie behind a barrier. A path may pass through such a form, and the values still count from the given one.", "the_layer_alone_in_rev-vdW-DF2": {"copies_by_their_bonds": {"O to 3 Rh": 13, "O to 2 Rh": 1}}, "search": "The learned potential PET-MAD began 64 scans, and refined the lowest. DFT tried 1 of its lowest paths, and a lower one may exist. Moves between sites, of the spectators too, are taken to be faster than the step.", "known_errors": ["Against 15 barriers of small molecules on Ru, Rh, Ir and NiAl, derived from measurements (three are those of functionals that match molecular beams, one of them RPBE), the mean absolute error was 0.41 eV (46% of the mean size) in rev-vdW-DF2, 0.50 (55%) in r²SCAN+rVV10, 0.35 (39%) in optB88-vdW and 0.16 (18%) in RPBE. On average rev-vdW-DF2 put the 7 from the gas 0.56 eV (77%) too low, the 5 splittings on the surface 0.29 eV (31%) too low and the 3 recombinations 0.28 eV (22%) too high. In rev-vdW-DF2, 29 differences between them of over 0.2 eV (0.87 on average) were 58% off, and 86% had the right sign. So rev-vdW-DF2 missed our pass mark (0.2 eV and 25%, with differences under 50% off and 85% right in sign). RPBE met it. Trends between faces are barely tested. No measured case had a halogen, a precursor or a large ligand, or was on Mo or a silicide.", "In all 26 whole reactions that were checked against tabulated enthalpies (of metal halides, carbonyls and RuO₄), all four methods put the way from the gaseous precursor to the film too far uphill, by a mean 1.6 to 1.9 eV a molecule (47% to 57% of the mean size). Their spread doesn't show this error, and how it's shared among the steps is unknown.", "That check is of clean faces. Among spectators only two values were checked, water's binding among O on Ru and CO's barrier to burning among O on Rh (with 0.44 of a layer, against the measured 0.5), and the mean absolute error was 0.18 eV (20% of the mean size) in rev-vdW-DF2, 0.33 (37%) in r²SCAN+rVV10, 0.18 (21%) in optB88-vdW and 0.27 (30%) in RPBE. These are too few for a pass.", "A lower arrangement may exist. A fragment that is no step's reactant has seldom had such a start.", "Of 161 random states and tops on covered faces, a search twice as long from another seed found one lower by over 0.1 eV for 29 (18%), by 1.12 eV at most, and only a higher one for 25. It found one for 1 of the 2 that had none.", "In 14 random cases with no spin in the narrower cells, VASP's r²SCAN+rVV10 gave the saddles' heights over their two ends within 0.008 eV of this program's on average (1.0% of their mean size), and 0.04 eV at worst."], "outcome": "The top is a saddle that was converged on DFT's forces, with a negative curvature along its mode. DFT relaxations from its two sides gave the structures before and after it. Those could stop at 0.05 eV/Å, so either may be a shelf and no true minimum. It's the highest point of a path of several stages, not all of which DFT followed. ", "top_above_the_reactants_eV": {"covered": {"rev-vdW-DF2": 1.56, "r²SCAN+rVV10": 1.68, "optB88-vdW": 1.48, "RPBE": 1.62, "range": "0.20 eV, 13% of their mean size (0.20 eV without RPBE)"}}, "rates": {"about": "By transition-state theory, at kT/h over the highest in free energy of the top and the two sides, with no tunnelling, diffusion or count of equivalent paths. Where two fragments meet, a constant is per site, and is to be multiplied by both coverages. The adsorbate's atoms vibrate harmonically on a rigid slab, with imaginary modes and those under 50 cm⁻¹ raised to that, which understates the entropy of what is loosely bound. They leave out the layer's own vibrations and the entropy of its arrangements. The products apart have no energy here, so no rise to them is counted.", "°C": [200, 300, 400], "forward": {"rev-vdW-DF2_zero_point_change_to_the_top_eV": -0.01, "rev-vdW-DF2_prefactor_over_the_top_at_300_°C_per_s": "1.3e+13", "log10_rate_constant_per_s": {"rev-vdW-DF2": [-3.5, -0.5, 1.5], "r²SCAN+rVV10": [-4.6, -1.5, 0.7], "optB88-vdW": [-2.5, 0.2, 2.2], "RPBE": [-4.0, -1.0, 1.2], "range": [2.1, 1.7, 1.5], "range_without_RPBE": [2.1, 1.7, 1.5]}}}, "in_rev-vdW-DF2": {"apart": {"Rh(EtCp)(chd)*": "Rh to 3 Rh; C to 1 Rh (×3); Rh to a spectator's O", "O*": "O to 3 Rh"}, "along_the_path": {"before": {"eV_against_the_top_on_the_structures_mesh": -0.56, "parting_Rh1–C16_Å": 2.15, "forming_C9–O32_Å": 3.81, "bonded": "Rh to 4 Rh; C to 1 Rh (×4); O to 3 Rh"}, "top": {"eV_against_the_top_on_the_structures_mesh": 0.0, "parting_Rh1–C16_Å": 2.28, "forming_C9–O32_Å": 3.0, "bonded": "Rh to 4 Rh; C to 1 Rh (×3); O to 3 Rh"}, "after": {"eV_against_the_top_on_the_structures_mesh": -0.23, "parting_Rh1–C16_Å": 2.75, "forming_C9–O32_Å": 2.86, "bonded": "Rh to 4 Rh; C to 1 Rh (×2); O to 3 Rh"}}, "at_the_top": {"bonds_to_the_slab_Å": {"Rh1–Rh(s)": [2.58, 2.61, 2.81, 2.83], "C9–Rh(s)": [2.37], "C14–Rh(s)": [2.22], "C16–Rh(s)": [2.5], "O32–Rh(s)": [2.0, 2.0, 2.01]}, "own_bonds_Å": {"C2–C6": 1.53, "C6–C9": 1.51, "C9–C10": 1.44, "C10–C12": 1.39, "C12–C14": 1.44, "Rh1–C16": 2.28, "C9–C16": 1.46, "C14–C16": 1.48, "Rh1–C18": 2.17, "Rh1–C20": 2.16, "C18–C20": 1.43, "Rh1–C22": 2.22, "C20–C22": 1.42, "C22–C24": 1.51, "C24–C27": 1.54, "Rh1–C30": 2.21, "C18–C30": 1.42, "C27–C30": 1.51}, "bader_charge_e": -0.24, "bader_charges_e": {"Rh1": 0.3, "C2": 0.03, "C6": 0.06, "C9": -0.07, "C10": 0.01, "C12": -0.04, "C14": -0.08, "C16": -0.14, "C18": -0.08, "C20": -0.08, "C22": -0.07, "C24": 0.05, "C27": 0.05, "C30": -0.07, "O32": -0.77}, "work_function_eV": {"the_layer_alone": 5.82, "with_it": 4.63}, "wavenumbers_cm-1": "80i 48 60 79 84 92 113 121 130 136 161 171 199 223 233 255 289 296 311 314 326 367 411 418 460 529 535 553 560 572 600 711 749 773 782 795 803 816 839 857 874 877 906 907 929 956 975 978 995 997 1038 1040 1043 1046 1060 1105 1122 1153 1168 1192 1211 1245 1246 1266 1296 1301 1319 1339 1361 1382 1392 1399 1419 1421 1423 1439 1445 1454 1455 2906 2914 2925 2936 2953 2956 2972 2994 3017 3046 3055 3069 3094 3099 3103 3108 3120", "to_the_nearest_spectators_Å": ["H7–O(l) 2.26", "H21–O(l) 2.28", "H19–O(l) 2.36"]}}, "notes": ["Some of the clean face's values are from a cell of another width.", "The clean face's top is no saddle.", "The two faces' tops are bound in unlike ways, so their difference includes a change of path."], "doubts": ["Some of these results are doubtful; see the notes after them."], "notes_on_the_results": {"doubts": ["Rh(EtCp)(chd)* has a ring that lies on the surface, and holds its Rh by only one carbon, so it's well on the way to splitting.", "Rh(EtCp)(chd)* on the clean face has a ring that lies on the slab, and holds its Rh by only one carbon, so it's well on the way to splitting.", "The top, with the layer, moves an atom of the slab by about 0.85 Å, so it doesn't simply lie on the face as that was cut."]}, "run_times": ["a search for a fragment's layers with the learned potential PET-MAD (160 atoms): 5,590 s on 16 vCPUs (Intel Xeon).", "anneals by molecular dynamics, and relaxations with a learned potential, and not DFT (134 atoms): 45 s on one shared H100.", "relaxations with a learned potential, and not DFT (134 atoms): 1 s on one shared H100.", "rev-vdW-DF2 relaxation of a slab in our DFT code, 5 runs (134 atoms): 206 to 1,100 s each on 16 vCPUs (AMD EPYC, Intel Xeon).", "rev-vdW-DF2 single point on a slab in our DFT code, with a search for lower electronic states, 4 runs (134 to 166 atoms): 84 to 632 s each on 16 vCPUs (AMD EPYC).", "a search for a fragment's poses with the learned potential PET-MAD (151 atoms): 2,870 s on 16 vCPUs (Intel Xeon).", "a search for a step's saddles with the learned potential PET-MAD, 2 runs (152 to 166 atoms): 6,591 to 8,675 s each on 16 vCPUs (AMD EPYC).", "a search for a fragment's poses among spectators with the learned potential PET-MAD (165 atoms): 2,346 s on 16 vCPUs (AMD EPYC).", "rev-vdW-DF2 search for a saddle and its ends in our DFT code, with the learned potential PET-MAD choosing the steps (166 atoms): 3,074 s on 16 vCPUs (Intel Xeon).", "r²SCAN+rVV10 single point on a slab in our DFT code, with a search for lower electronic states, 2 runs (134 to 166 atoms): 377 to 945 s each on 16 vCPUs (AMD EPYC, Intel Xeon).", "optB88-vdW single point on a slab in our DFT code, with a search for lower electronic states, 2 runs (134 to 166 atoms): 98 to 138 s each on 16 vCPUs (AMD EPYC).", "RPBE single point on a slab in our DFT code, with a search for lower electronic states, 2 runs (134 to 166 atoms): 69 to 210 s each on 16 vCPUs (AMD EPYC, Intel Xeon).", "rev-vdW-DF2 force constants of an adsorbate by finite differences in our DFT code, 6 runs (166 atoms): 1,684 to 3,589 s each on 16 vCPUs (AMD EPYC, Intel Xeon)."]}